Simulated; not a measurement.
{"formula": "Zr2CuSi2", "space_group": "C2/m", "property": "plasma frequency and Fermi velocity", "method": {"name": "r²SCAN", "program": "The DFT code and BoltzTraP2 26.3.1", "known_error": "In our tests on 28 metals, its plasma frequencies missed the measured ones by 13% in the median and were mostly too high, most of all in the magnets Fe and FeSn, at 1.7 and 2.6 times the measured."}, "notes": ["BoltzTraP2 interpolated the bands from 404 irreducible k-points. The sums over the Fermi surface are at 300 K, without spin–orbit coupling. The plasma frequency is Drude's, unscreened. All electrons are taken to have one mean free path λ, which isn't calculated. Correlations that make electrons heavier are left out."], "structure": {"cell": {"a": 9.976, "b": 3.858, "c": 9.591, "beta": 117.71}, "sites": [["Zr", "4i", 0.0052, 0, 0.1756], ["Zr", "4i", 0.1928, 0, 0.6054], ["Cu", "4i", 0.2857, 0, 0.1512], ["Si", "4i", 0.3593, 0, 0.9346], ["Si", "4i", 0.477, 0, 0.6119]], "relaxed_in": "r²SCAN", "starting_structure": "a calculated one from the Alexandria database"}, "values": {"plasma_frequency_eV": 3.17, "rms_fermi_velocity_1e5_m_per_s": 3.8, "resistivity_times_mean_free_path_1e-16_ohm_m2": 20.2, "lowest_plasma_frequency_eV": 2.78, "highest_plasma_frequency_eV": 3.66, "resistivity_times_mean_free_path_along_best_axis_1e-16_ohm_m2": 16.2, "resistivity_times_mean_free_path_along_worst_axis_1e-16_ohm_m2": 23.7}, "ground_state": {"method": "r²SCAN", "program": "dft", "energy_above_hull_meV_per_atom": 7, "magnetic_order": "none"}, "notes_on_the_results": {"notes": ["The plasma frequency is 3.66 eV at 16° from c, 2.98 at 16° from the normal to the bc plane and 2.78 along b, with a root mean square of 3.17. On their own k-mesh, these sums have 0.43 states per eV and atom at the Fermi level.", "The resistivity times λ is 16.2 × 10⁻¹⁶ Ω m² at 13° from c, 22.4 at 13° from the normal to the bc plane and 23.7 along b, with a harmonic mean of 20.2."]}, "run_times": {"this_property": ["r²SCAN single point with band energies, 3 runs (10 atoms, 288 k-points): from 10 s (bands at 134 k-points) to 19 s (bands at 404 k-points) on 16 vCPUs, summing to 45 s.", "BoltzTraP2, band interpolation and Boltzmann transport, 2 runs (10 atoms, 5 bands): 3 s (134 irreducible k-points) and 3 s (404 irreducible k-points) on 4 vCPUs (Intel Xeon).", "Together these used 12 vCPU-minutes."]}}